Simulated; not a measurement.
{"step": "SiH3OH* → SiH3* + OH*", "face": "Mo(110)", "about": "Part of a network of reactions for the thermal atomic layer deposition of Mo on itself. The slab was cut from the crystal at rev-vdW-DF2's lattice (a = 3.149 Å), and is 6.7 Å thick, with its lowest 50% of atoms held. In rev-vdW-DF2's tests of this slab with Cl, CO and an adatom, a finer k-mesh than the energies' moved an energy of adsorption by up to 0.03 eV (1.5%), a wider cell (where the site was the same) by 0.02 eV (0.8%), and more held layers by 0.02 eV (0.9%), where the percentages are of those energies' mean size. ", "method": "Plane-wave PAW DFT in our DFT code. rev-vdW-DF2 made the structures and vibrations, from starts that learned potentials proposed, and r²SCAN+rVV10, optB88-vdW and RPBE are single points on those structures. optB88-vdW is close kin to rev-vdW-DF2, so their agreement shows little, and RPBE has no dispersion, so it binds large fragments too weakly. A star marks what is adsorbed. Each fragment is alone in its cell on a clean face, where a film that grows is crowded and rough. Energies are electronic, with no zero-point energy unless they say so. The slab is Mo64, with its lowest 32 atoms held, in a cell of 1.12 nm² by 22.5 Å, with a dipole correction. Its k-mesh is 2×2 shifted for structures and 3×3 for energies, which are extrapolated from a Gaussian smearing of 0.2 eV. Each energy had a search for lower electronic states. rev-vdW-DF2's also tested for a magnet, and the other methods have spin only where it found one. Wavenumbers are with the slab held still, so by the reduced mass the stretch of a bond to one of its atoms is too low, by up to about half where that atom is much the lighter. Reactants and products are each at their lowest found, and apart, from runs that aren't among those timed here. For a metal complex that any cycle doses, a whole silane, H2, O2, O3 and N2O, that is only among the forms in which it lands from the gas. Free molecules and solids were relaxed in rev-vdW-DF2 too, in cells and meshes of their own, and each method has one cutoff for them and the slab. Atoms count as bonded within 1.22 times the sum of their covalent radii plus 0.1 Å, and hollows of different stacking aren't told apart.", "search": "The learned potential PET-MAD began 18 scans and 40 guesses with the bonds half made, and refined the lowest, which it also tried at 24 other places. Another learned potential climbed from 32 copies of the lowest tops. DFT tried 1 of the lowest paths, and a lower one may exist. Moves between sites and conformers are taken to be faster than the step. One calculator jumped between all these structures, which is the likely cause of any warning on its trajectory's energy.", "known_errors": ["Against 15 barriers of small molecules on Ru, Rh, Ir and NiAl, derived from measurements (three are those of functionals that match molecular beams, one of them RPBE), the mean absolute error was 0.41 eV (46% of the mean size) in rev-vdW-DF2, 0.50 (55%) in r²SCAN+rVV10, 0.35 (39%) in optB88-vdW and 0.16 (18%) in RPBE. On average rev-vdW-DF2 put the 7 from the gas 0.56 eV (77%) too low, the 5 splittings on the surface 0.29 eV (31%) too low and the 3 recombinations 0.28 eV (22%) too high. In rev-vdW-DF2, 29 differences between them of over 0.2 eV (0.87 on average) were 58% off, and 86% had the right sign. So rev-vdW-DF2 missed our pass mark (0.2 eV and 25%, with differences under 50% off and 85% right in sign). RPBE met it. Trends between faces are barely tested. No measured case had a halogen, a precursor or a large ligand, or was on Mo or a silicide.", "A random 162 steps were searched again on PET-MAD alone, about three times as hard and from another seed. In rev-vdW-DF2 its top was over 0.1 eV lower (about 14% of a typical barrier) in 24, and that much higher in 11. Only 10 of the lower ones were converged saddles that lead to the products, and those were at most 0.5 eV lower.", "As a test of the program alone, VASP made r²SCAN+rVV10 single points on the same structures for 1099 steps of smaller fragments without spin. Its barriers differed from our DFT code's by a mean 0.004 eV (0.6% of their mean size), and by at most 0.03."], "outcome": "The top is a saddle that was converged on DFT's forces, with a negative curvature along its mode. DFT relaxations from its two sides gave the structures before and after it. Those could stop at 0.05 eV/Å, so either may be a shelf and no true minimum.", "top_above_the_reactants_eV": {"rev-vdW-DF2": 0.61, "r²SCAN+rVV10": 0.7, "optB88-vdW": 0.58, "RPBE": 0.7, "range": "0.12 eV, 19% of their mean size (0.12 eV without RPBE)"}, "top_above_the_free_molecule_eV": {"rev-vdW-DF2": -1.97, "r²SCAN+rVV10": -2.23, "optB88-vdW": -1.82, "RPBE": -1.21, "range": "1.02 eV, 56% of their mean size (0.41 eV without RPBE)", "signs": "agree"}, "reaction_energy_eV": {"rev-vdW-DF2": -0.3, "r²SCAN+rVV10": -0.31, "optB88-vdW": -0.34, "RPBE": -0.07, "range": "0.27 eV, 106% of their mean size (0.04 eV without RPBE)", "signs": "agree"}, "rates": {"about": "By transition-state theory, at kT/h over the highest in free energy of the top and the two sides, with no tunnelling, diffusion or count of equivalent paths. Where two fragments meet, a constant is per site, and is to be multiplied by both coverages. The adsorbate's atoms vibrate harmonically on a rigid slab, with imaginary modes and those under 50 cm⁻¹ raised to that, which understates the entropy of what is loosely bound.", "°C": [200, 300, 400], "forward": {"rev-vdW-DF2_zero_point_change_to_the_top_eV": -0.01, "rev-vdW-DF2_prefactor_over_the_top_at_300_°C_per_s": "2.9e+12", "log10_rate_constant_per_s": {"rev-vdW-DF2": [6.1, 7.2, 8.0], "r²SCAN+rVV10": [5.1, 6.4, 7.3], "optB88-vdW": [6.4, 7.5, 8.3], "RPBE": [5.1, 6.4, 7.3], "range": [1.3, 1.1, 1.0], "range_without_RPBE": [1.3, 1.1, 1.0]}}, "backward": {"rev-vdW-DF2_zero_point_change_to_the_top_eV": 0.01, "rev-vdW-DF2_prefactor_over_the_top_at_300_°C_per_s": "5.1e+12", "log10_rate_constant_per_s": {"rev-vdW-DF2": [2.9, 4.6, 5.8], "r²SCAN+rVV10": [1.8, 3.7, 5.1], "optB88-vdW": [2.9, 4.6, 5.8], "RPBE": [4.4, 5.9, 6.9], "range": [2.6, 2.2, 1.8], "range_without_RPBE": [1.1, 0.9, 0.7]}}, "from_the_gas": {"about": "Of an ideal gas that is trapped at every collision, and then either leaves or takes this step, on 15 sites a nm².", "collisions_per_site_and_s_at_10_Pa": [12000.0, 11000.0, 9800.0], "log10_chance_per_collision": {"rev-vdW-DF2": [0.0, 0.0, 0.0], "r²SCAN+rVV10": [0.0, 0.0, 0.0], "optB88-vdW": [0.0, 0.0, 0.0], "RPBE": [0.0, 0.0, 0.0], "range": [0.0, 0.0, 0.0], "range_without_RPBE": [0.0, 0.0, 0.0]}}}, "in_rev-vdW-DF2": {"apart": {"SiH3OH*": "Si to 3 Mo; H to 1 Mo (×3)", "OH*": "O to 3 Mo", "SiH3*": "Si to 3 Mo; H to 1 Mo (×2)"}, "along_the_path": {"before": {"eV_against_the_top_on_the_structures_mesh": -0.48, "parting_O1–Si3_Å": 1.77, "bonded": "O to 1 Mo; Si to 4 Mo; H to 1 Mo (×2)"}, "top": {"eV_against_the_top_on_the_structures_mesh": 0.0, "parting_O1–Si3_Å": 2.46, "bonded": "O to 1 Mo; Si to 4 Mo; H to 1 Mo (×2)"}, "after": {"eV_against_the_top_on_the_structures_mesh": -0.91, "parting_O1–Si3_Å": 3.94, "bonded": "O to 3 Mo; Si to 3 Mo; H to 1 Mo (×2)"}}, "at_the_top": {"bonds_to_the_slab_Å": {"O1–Mo(s)": [2.01], "Si3–Mo(s)": [2.48, 2.49, 2.81, 3.0], "H4–Mo(s)": [1.82], "H6–Mo(s)": [1.82]}, "own_bonds_Å": {"O1–H2": 0.98, "Si3–H4": 1.74, "Si3–H5": 1.49, "Si3–H6": 1.74}, "bader_charge_e": -0.92, "bader_charges_e": {"O1": -1.12, "H2": 0.54, "Si3": 1.26, "H4": -0.51, "H5": -0.62, "H6": -0.49}, "work_function_eV": {"clean": 4.84, "with_it": 4.66}, "d_band_centre_of_the_bonded_atoms_when_clean_eV": -0.21, "largest_move_of_a_slab_atom_Å": 0.22, "wavenumbers_cm-1": "199i 116 141 209 334 433 449 466 479 563 618 656 956 996 1550 1561 2158 3627", "structure_Å": "O1 0.00 0.00 2.21; H2 0.23 0.83 2.67; Si3 2.03 -1.37 1.92; H4 2.66 0.25 1.84; H5 2.14 -1.45 3.40; H6 0.67 -2.45 1.82; Mo(s) 0.03 0.08 0.20; Mo(s) 3.74 -2.56 0.05; Mo(s) 2.82 0.05 0.04; Mo(s) 0.97 -2.57 0.03"}}, "doubts": ["Some of these results are doubtful; see the notes after them."], "notes_on_the_results": {"doubts": ["On PET-MAD the molecule broke as it landed in 39 of 40 tries, so it probably also has a faster way to split than this one."]}, "run_times": ["a search for a fragment's poses with the learned potential PET-MAD (70 atoms): 191 s on 16 vCPUs (AMD EPYC).", "a search for a step's saddles with the learned potential PET-MAD (70 atoms): 736 s on 16 vCPUs (AMD EPYC).", "rev-vdW-DF2 search for a saddle and its ends in our DFT code, with the learned potential PET-MAD choosing the steps (70 atoms): 529 s on 16 vCPUs (AMD EPYC).", "rev-vdW-DF2 relaxation of a slab in our DFT code (64 atoms): 29 s on 16 vCPUs (AMD EPYC).", "rev-vdW-DF2 single point on a slab in our DFT code, with a search for lower electronic states, 3 runs (64 to 70 atoms): 19 to 242 s each on 16 vCPUs (AMD EPYC).", "r²SCAN+rVV10 single point on a slab in our DFT code, with a search for lower electronic states, 2 runs (64 to 70 atoms): 116 to 123 s each on 16 vCPUs (AMD EPYC).", "optB88-vdW single point on a slab in our DFT code, with a search for lower electronic states, 2 runs (64 to 70 atoms): 37 to 48 s each on 16 vCPUs (AMD EPYC).", "RPBE single point on a slab in our DFT code, with a search for lower electronic states, 2 runs (64 to 70 atoms): 32 s each on 16 vCPUs (AMD EPYC).", "searches for saddles and their ends with a learned potential, and not DFT (70 atoms): 34 s on one shared H100.", "rev-vdW-DF2 force constants of an adsorbate by finite differences in our DFT code (70 atoms): 391 s on 16 vCPUs (AMD EPYC)."]}